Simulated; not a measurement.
{"formula": "LaGaOS2", "space_group": "Pbcm", "property": "point defect", "of": {"defect": "La vacancy"}, "method": {"name": "HSE06 supercell at one k-point, with the atoms held where r²SCAN left them after a search in PBEsol, and corrected for its size", "program": "VASP 6.6.1, with our DFT code for the band gap and the permittivities, and pydefect 0.10.1 for the correction"}, "notes": ["Charges from +3 to −3 were calculated, in a supercell of 80 atoms whose images lie 11.6 Å apart. There, at one mean-value k-point, away from Γ, VASP relaxed 52 defect structures with PBEsol, and then, with r²SCAN, the best at each charge that the defect held. A relaxation stops, often at its first step in the second functional, once it is predicted to gain under 4 meV more in the first or 8 meV in the second, and that gain is counted. One that runs out of steps may have up to 50 meV left. The size correction (after Kumagai and Oba) uses a static permittivity of 16 to 33 by axis.", "VASP then ran HSE06 on six of the defect's structures and on the perfect cell, with the atoms held. Those are the states that were stable in r²SCAN or might become so, and the hybrid hasn't tested any other charge. The valence-band top is the perfect cell's highest level, moved by r²SCAN's step from its k-point to the true top, and the gap of 3.0 eV is HSE06's by our DFT code.", "At a charge of −1 or above, the vacancy's holes can bond the anions around it in many ways. So further starting structures brought those anions together, or moved one towards the empty site. The most promising new structures, if any, were also relaxed in r²SCAN, and count where it finds them clearly lower. A still lower one isn't ruled out. Much of the conduction-band bottom lies on La, whose 4f levels r²SCAN misplaces, so the defect's levels are less sure than usual.", "The remaining notes are on the crystal's structure and ground state.", "A real form can lie above another if it is made at high pressure or temperature. DFT can also misrank two forms, as r²SCAN puts rutile above anatase, and hcp Co above bcc.", "The gap in r²SCAN is typically 20 to 30% too narrow, by our tests."], "caution": "Some of these results are doubtful; see the notes after them.", "values": {"host_band_gap_eV": 3.04, "stable_charges": null, "transition_levels": [{"charges": "+3/+1", "above_valence_band_eV": null, "below_conduction_band_eV": null}, {"charges": "+1/-1", "above_valence_band_eV": null, "below_conduction_band_eV": null}, {"charges": "-1/-3", "above_valence_band_eV": 1.18, "below_conduction_band_eV": 1.86}]}, "structure": {"cell": {"a": 5.791, "b": 11.51, "c": 5.574}, "sites": [["La", "4d", 0.1501, 0.1075, 0.25], ["Ga", "4d", 0.4815, 0.8351, 0.25], ["O", "4c", 0.3758, 0.25, 0], ["S", "4d", 0.0999, 0.8452, 0.25], ["S", "4d", 0.3427, 0.5096, 0.25]], "relaxed_in": "r²SCAN", "starting_structure": "a calculated one from the Materials Project"}, "ground_state": {"method": "r²SCAN", "program": "our DFT code", "energy_above_hull_meV_per_atom": 13, "magnetic_order": "none"}, "notes_on_the_results": {"notes": ["As the Fermi level rises through the gap, the defect's charge seems to go from +3 to +1, then −1, then −3. (+3/+1) isn't settled: at a charge of +2, its electron might trap itself in so polar a crystal, and no distortion that would trap it was calculated. Whatever that state's energy, the charges +3 and +1 cross 0.60 eV above the valence-band top and 2.44 eV below the conduction-band bottom. The charge of +1 may not be stable at all, since the state at a charge of +2 may lie lower. (+1/−1) isn't settled: at a charge of 0, its hole might trap itself in so polar a crystal, and no distortion that would trap it was calculated. Whatever that state's energy, the charges +1 and −1 cross 0.84 eV above the valence-band top and 2.20 eV below the conduction-band bottom, so the acceptor level is at least that deep. The charge of +1 may not be stable at all, since the state at a charge of 0 may lie lower. (−1/−3) lies 1.18 eV above the valence-band top and 1.86 eV below the conduction-band bottom. It takes more than one electron at once (negative U), and there the charge −2 lies 0.42 eV higher.", "Counting from the valence-band top, the study from r²SCAN's energies, in the same gap, has (+3/+1) unsettled at 0.52 eV; (+1/−1) unsettled at 0.77 eV; (−1/−3) at 1.10 eV.", "At a charge of −3, its 2 nearest O (at first 2.52 Å away) move about 0.2 Å outwards, and its 2 nearest S (at first 3.03 to 3.07 Å away) move about 0.1 Å outwards. At a charge of −1, its 2 nearest O (at first 2.52 Å away) move about 0.2 Å outwards, and its 2 nearest S (at first 3.03 to 3.07 Å away) move about 0.15 Å outwards, and two S have formed a bond of 2.09 Å. At a charge of +1, its 2 nearest O (at first 2.52 Å away) move about 0.2 Å outwards, and its 2 nearest S (at first 3.03 to 3.07 Å away) move about 0.1 Å outwards, and 4 atoms have between them formed 2 S–S bonds of 2.10 Å. At a charge of +3, its 2 nearest O (at first 2.52 Å away) move by 0.1 to 0.3 Å outwards, and its 2 nearest S (at first 3.03 to 3.07 Å away) move about 0.05 Å outwards, and 6 atoms have between them formed 3 S–S bonds of 2.10 Å.", "HSE06 often makes so wide a gap too narrow, by a few tenths of an eV or, in the widest, by over 2 eV, so levels may lie further from one edge or both than is given, and one just inside the true gap may be missed.", "The remaining notes are on the crystal's structure and ground state.", "The crystal lies 13 meV per atom above another structure of this formula, one built by analogy with a form of LaGaOSe₂, in space group Pca2_1."], "on_the_method": {"known_error": "This sort of defect wasn't checked systematically, but donors' levels deeper than 0.1 eV were 0.3 eV from measured ones on average, and anion vacancies' 0.5 eV."}}, "run_times": {"this_property": ["Our DFT code, r²SCAN single point (20 atoms, 24 k-points): 19 s on 4 vCPUs (Intel Xeon).", "Our DFT code, HSE06 single point with band energies (20 atoms, 24 k-points, bands at 3 k-points): 2.1 min on 16 vCPUs (AMD EPYC).", "Our DFT code, r²SCAN single point with band energies (20 atoms, 64 k-points, bands at 4 k-points): 35 s on 4 vCPUs (Intel Xeon).", "Our DFT code, r²SCAN DFPT Γ-point phonons, permittivity and Born charges with their ground state (20 atoms, 48 k-points, further k-points of its own for the field's response): 75 s on 16 vCPUs (AMD EPYC).", "pydefect, finite-size charge corrections, 72 runs: 2 to 4 s each on 4 vCPUs, summing to 3.0 min.", "Its runs, timed or not, include those on the perfect crystal, and the semilocal search for the defect's structures."]}}